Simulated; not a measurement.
{"formula": "LiPbGaF6", "space_group": "P312", "property": "spin–orbit splittings at the band edges", "method": {"name": "r²SCAN with spin–orbit coupling", "program": "dft", "known_error": "In our tests on 11 semiconductors with no atom heavier than tellurium, r²SCAN's split-off energies were typically 5% under the measured ones (in Carrier and Wei, arXiv:cond-mat/0403409), while its gaps are usually too narrow, and its spin splittings have had only one test against measurement (Sakano et al., arXiv:1205.3005)."}, "notes": ["The bands, and so the gap, were made self-consistent with spin–orbit coupling, with no atom moved.", "Coordinates of k are in the reciprocal axes of the conventional cell.", "The remaining notes are on the crystal's structure and ground state.", "Without spin–orbit coupling, the gap in r²SCAN of a halide of Tl or Pb is typically about 10% too narrow.", "With spin–orbit coupling a gap in r²SCAN is usually too narrow, so it needn't be nearer the real one than the gap without."], "structure": {"cell": {"a": 5.169, "c": 5.252}, "sites": [["Li", "1a", 0, 0, 0], ["Pb", "1d", "1/3", "2/3", 0.5], ["Ga", "1e", "2/3", "1/3", 0], ["F", "6l", 0.3507, 0.0481, 0.7949]], "relaxed_in": "r²SCAN", "starting_structure": "a calculated one from the Alexandria database"}, "values": {"r²SCAN_gap_without_the_coupling_eV": 5.52, "r²SCAN_gap_with_the_coupling_eV": 4.87, "valence_top_at": "near k = (0.33, 0.33, 0.19)", "conduction_bottom_at": "near k = (0.33, 0.33, 0.15)", "valence_spin_splitting_meV": 1, "conduction_spin_splitting_meV": 350}, "ground_state": {"method": "r²SCAN", "program": "dft", "energy_above_hull_meV_per_atom": 0, "magnetic_order": "none"}, "notes_on_the_results": {"notes": ["Without the coupling, neither edge is a threefold level that lies clear of the other bands, so no split-off energy is given.", "Spins at the valence edge: the band's two branches lie 1.1 meV apart. The edge is a valley away from the k-points at which time reversal makes them meet, so it has no linear coefficient.", "Spins at the conduction edge: the band's two branches lie 351 meV apart, with their spins along [0 0 1]. The edge is a valley away from the k-points at which time reversal makes them meet, so it has no linear coefficient. Of such points the band comes nearest to the edge at A, 126 meV higher, near which its branches part by 2αk, with α of 0.32 eV Å across [0 0 1] and next to nothing along it."]}, "run_times": {"this_property": ["r²SCAN+SOC single point with band energies (9 atoms, 81 k-points, with a search for the band edges over many further k-points): 10 s on 16 vCPUs (AMD EPYC)."]}}